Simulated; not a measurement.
{"subject": "A step of wet etching: the Ge–Ge bond of GeH(GeH₃)(OH)–GeH₃, attacked in water by water, helped by H₃PO₄, with 3 further water molecules", "context": "The cluster is a free molecule that stands for one site of germanium, with no lattice to hold it. The etchant is met in hot phosphoric acid. Clusters and etchants are crossed systematically, so this needn't be a workable etch, and one step's rate isn't a film's etch rate.", "cluster_smiles": "[OH][GeH:1]([GeH3])[GeH3:2]", "etchant_smiles": "[OH2:3].OP(O)(O)=O", "numbered_atoms": "1 is the centre, 2 leaves it, and 3 or an atom like it attacks. Protons on N, O, S and halogens are free to move, so the names are of the starting forms.", "total_charge": 0, "method": {"search": "A learned potential (OrbMol-v2), with a correction for the solvent that we fitted to DFT, searched at random for the complexes, intermediates and saddles, with protons passing directly or by way of the other molecules. It kept only paths on which the named etchant breaks the named bond, though a water may bind the centre too, and which leave the cluster's other bonds whole. So an attack by another of the molecules, on another bond or on a capping group may be faster. Most of that search ran on a quicker network that we taught to copy the potential, which then refined the lowest. All structures are closed shells, so no path by way of radicals, or of the solid's own electrons and holes, was searched.", "structures_and_vibrations": "B3LYP-D4 in PySCF, in a C-PCM continuum of water with SMD's radii (but at least 2 Å for metals), then converged the lowest candidates, followed each saddle downhill to both its ends by relaxations in short steps, and gave the vibrations, by differences of its forces. Its basis is def2-SVP on H to F, and def2-TZVP on heavier atoms without the main groups' f functions, with diffuse functions on N, chalcogens and halogens. Every structure, vibration and energy here is from DFT or beyond. ", "energies": "Final energies are single points by PySCF, in the def2-TZVPD basis with density fitting, in SMD's continuum of water at 25 °C, with SMD18's radii for Br and I and at least 2 Å for each metal. Elements past Kr have def2's scalar-relativistic core potentials, and there is no other relativity, no spin–orbit coupling and no counterpoise correction. The second continuum is C-PCM, with 1.2 times the van der Waals radii (1.32 Å for H, and at least 2.4 Å for metals) and no surface tensions. The values in a vacuum are on the same structures. There most ions with two or more negative charges don't bind their last electrons, which only the basis holds in. CCSD(T) is a composite estimate of its basis limit in a vacuum, with ωB97M-V's solvation energy added: Hartree–Fock in quadruple zeta, MP2's correlation extrapolated from triple and quadruple zeta (both by PySCF), and Psi4's DLPNO-CCSD(T) less its local MP2 in triple zeta, with its normal cut-offs, but for a tight one on pairs and looser ones on triples. The bases are jun-cc-pV(n+d)Z for H, B to F and Al to Cl, cc-pwCVnZ for the d block, and aug-cc-pwCVnZ less its highest diffuse shell for the heavier p block, with core potentials from Cu on. The d block's outer cores and the heavier p block's d shells are correlated, and other cores are frozen. On 14 small reactions of ours, the local approximation was 0.014 eV (0.6% of their mean size) from canonical CCSD(T) on average, and at most 0.04 eV (3%), and bound every complex a little too weakly.", "charges_and_bond_orders": "Charges, Wiberg's bond orders (both in intrinsic atomic orbitals) and frontier levels are ωB97M-V's in SMD. Atoms are numbered by their lines in that point's own structure, and angles are in degrees.", "free_energies": "A free energy adds to each method's energy the zero-point and thermal terms of a rigid rotor and harmonic oscillator, with Grimme's free-rotor entropy for soft modes, at 1 mol/L. Each state is the lowest arrangement that was found for it, with no symmetry number or entropy of conformers, so values are for one bond. Changes of conformer and of hydrogen bonds, the moves of protons away from an intermediate's centre or within the reactants' and products' complexes, and a metal's uptake of water are all taken to be fast.", "barriers_and_rates": "The barrier is the largest rise in free energy along the path, from the separate reactants, their complex, or any intermediate that is reached before that rise's top. B3LYP-D4, with estimated thermal terms, judges which minima off the path are so reached. But where such a minimum seemed deep enough to raise the barrier, and its way in lay within about 30 kJ/mol of that top, ωB97M-V at 25 °C settles it for all methods. Every method's barrier is along the path that is lowest by ωB97M-V, which needn't be its own lowest. Rates are Eyring's, with no tunnelling or recrossing. The continuum is that of pure water at 25 °C at every temperature, which is a rough stand-in for a hot or concentrated bath, and its own entropy is counted in the energy. Bringing molecules together costs a gas's entropy here, so a barrier from the separate reactants probably grows too fast with temperature, by roughly 15 kJ/mol in 100 K, and these rates give no reliable activation energy."}, "known_errors": "These calculations missed their check against measurements, in every method. On 31 measured rates of molecules in water, ωB97M-V's barriers are 13 kJ/mol (17%) off on average, which is over a hundredfold in rate. It orders 49 of 53 clearly different pairs of molecules' rates rightly, but its differences are about as far off as the measured ones are large. Against 19 etch rates of Si, Ge and their compounds, each taken as one site's barrier, it's 27 kJ/mol (30%) off, and orders only 16 of 21 clear pairs rightly, so it doesn't predict selectivities. Its 22 activation energies are 30 kJ/mol (51%) too low on average. No molecule tested an oxidation, fluoride's attack on Si, or any bond of Si or Ge but Si–O, and nothing tested HfO₂, ZrO₂, a low-k film or any III–V compound but AlN. For bonds of Ge, ωB97M-V rightly makes SiGe slower than Si in TMAH, but with a barrier 40 kJ/mol (46%) too high. That of Ge in H₂O₂ is 57 (83%) too high, which wrongly makes it slower than Si there, though it really etches far faster. Water's own path also runs in such a bath, so a barrier above water's doesn't mean that this etchant slows the step. In our own tests, three new searches in place of the one, with an earlier and less thorough way of following them up, moved 102 barriers by 4 kJ/mol (6%) on average, 13 of them by over 10, and by at most 26. Converging and vibrating the structures again in a triple-zeta basis on every atom moved 21 smaller cases' barriers by 1.2 kJ/mol (1.4%) on average, and by at most 4. The forces leave out the grid's response. Adding it, on a finer grid, moved 34 structures' free energies by 0.3 kJ/mol on average (0.4% of a typical barrier), and by at most 3.", "separate_reactants": {"about": "The zero of every level is the cluster alone at 1 mol/L, and the etchant together with its waters at 1 mol/L, each in the continuum.", "cluster": {"centre": "Ge2", "centre's_charge": 0.59, "centre's_neighbours": [{"atoms": "Ge2–Ge4", "group": "GeH₃, which leaves", "length_ang": 2.443, "bond_order": 0.96, "charge": 0.25}, {"atoms": "Ge2–O1", "group": "OH", "length_ang": 1.845, "bond_order": 0.73, "charge": -0.89, "hydrogen_bonds_accepted": 0, "angle_from_the_leaving_atom": 108}, {"atoms": "Ge2–Ge3", "group": "GeH₃", "length_ang": 2.444, "bond_order": 0.96, "charge": 0.25, "angle_from_the_leaving_atom": 114}, {"atoms": "Ge2–H6", "group": "H", "length_ang": 1.544, "bond_order": 0.95, "charge": -0.09, "angle_from_the_leaving_atom": 112}], "highest_filled_eV": -9.004, "lowest_empty_eV": 1.026}, "etchant_with_its_waters": {"molecules": "H₃PO₄ + 4 H₂O", "highest_filled_eV": -11.133}}, "mechanism": "direct: no adduct of the new group was found to lie on the path", "lowest_path_found": [{"point": "the reactants' complex", "molecules": "H₂PO₄⁻ + Ge₃H₉O⁺ + 4 H₂O", "free_energy_at_25_C_kJ_per_mol": {"ωB97M-V": 23.5, "PBE0-D3(BJ)": 18.5, "r²SCAN-D4": 18.4, "LC-ωPBE-D3(BJ)": 20.5, "ωB97M-V in C-PCM": 32.5}, "energy_without_thermal_terms_by_ωB97M-V_kJ_per_mol": -42.8, "centre": "Ge2", "centre's_charge": 0.54, "centre's_neighbours": [{"atoms": "Ge2–Ge4", "group": "GeH₃, which leaves", "length_ang": 2.442, "bond_order": 0.97, "charge": 0.28}, {"atoms": "Ge2–O1", "group": "OH₂", "length_ang": 1.912, "bond_order": 0.6, "charge": -0.7, "hydrogen_bonds_accepted": 0, "angle_from_the_leaving_atom": 107}, {"atoms": "Ge2–Ge3", "group": "GeH₃", "length_ang": 2.44, "bond_order": 0.98, "charge": 0.29, "angle_from_the_leaving_atom": 118}, {"atoms": "Ge2–H15", "group": "H", "length_ang": 1.542, "bond_order": 0.95, "charge": -0.07, "angle_from_the_leaving_atom": 113}]}, {"point": "saddle 1", "what": "Between the two ends of its descents, Ge2–O11 forms, Ge2–Ge4 breaks and H28 moves from O11 to O9.", "unstable_mode_per_cm": "34i", "that_mode_mostly_changes": ["Ge2–Ge4"], "free_energy_at_25_C_kJ_per_mol": {"ωB97M-V": 149.3, "PBE0-D3(BJ)": 145.8, "r²SCAN-D4": 142.5, "LC-ωPBE-D3(BJ)": 160.7, "ωB97M-V in C-PCM": 159.8}, "energy_without_thermal_terms_by_ωB97M-V_kJ_per_mol": 95.1, "centre": "Ge2", "centre's_charge": 0.97, "centre's_neighbours": [{"atoms": "Ge2–Ge4", "group": "GeH₃, which leaves", "length_ang": 3.474, "bond_order": 0.13, "charge": -0.39}, {"atoms": "Ge2–O1", "group": "OH", "length_ang": 1.867, "bond_order": 0.63, "charge": -0.78, "hydrogen_bonds_accepted": 2, "angle_from_the_leaving_atom": 72}, {"atoms": "Ge2–Ge3", "group": "GeH₃", "length_ang": 2.43, "bond_order": 0.95, "charge": 0.29, "angle_from_the_leaving_atom": 80}, {"atoms": "Ge2–O11", "group": "OH", "length_ang": 1.845, "bond_order": 0.7, "charge": -0.81, "hydrogen_bonds_accepted": 1, "angle_from_the_leaving_atom": 169}, {"atoms": "Ge2–H15", "group": "H", "length_ang": 1.534, "bond_order": 0.92, "charge": -0.08, "angle_from_the_leaving_atom": 79}], "other_changing_bonds": [{"atoms": "O9–H28", "length_ang": 1.036, "bond_order": 0.64}, {"atoms": "O11–H28", "length_ang": 1.511, "bond_order": 0.2}]}, {"point": "intermediate 1", "what": "an intermediate with the bond broken and a new group on the centre", "molecules": "H₃PO₄ + Ge₂H₆O₂ + GeH₃⁻ + H₃O⁺ + 2 H₂O", "free_energy_at_25_C_kJ_per_mol": {"ωB97M-V": 144.0, "PBE0-D3(BJ)": 136.2, "r²SCAN-D4": 131.5, "LC-ωPBE-D3(BJ)": 153.2, "ωB97M-V in C-PCM": 165.6}, "energy_without_thermal_terms_by_ωB97M-V_kJ_per_mol": 83.9, "centre": "Ge2", "centre's_charge": 1.03, "centre's_neighbours": [{"atoms": "Ge2–Ge4", "group": "GeH₃, which leaves", "length_ang": 7.982, "bond_order": 0, "charge": -0.31}, {"atoms": "Ge2–O1", "group": "OH", "length_ang": 1.834, "bond_order": 0.72, "charge": -0.81, "hydrogen_bonds_accepted": 1, "angle_from_the_leaving_atom": 72}, {"atoms": "Ge2–Ge3", "group": "GeH₃", "length_ang": 2.432, "bond_order": 0.96, "charge": 0.3, "angle_from_the_leaving_atom": 84}, {"atoms": "Ge2–O11", "group": "OH", "length_ang": 1.852, "bond_order": 0.68, "charge": -0.79, "hydrogen_bonds_accepted": 2, "angle_from_the_leaving_atom": 47}, {"atoms": "Ge2–H15", "group": "H", "length_ang": 1.535, "bond_order": 0.93, "charge": -0.07, "angle_from_the_leaving_atom": 149}]}, {"point": "saddle 2", "what": "Between the two ends of its descents, H26 moves from O10 to Ge4.", "unstable_mode_per_cm": "514i", "that_mode_mostly_changes": ["Ge4–H26", "O10–H26"], "free_energy_at_25_C_kJ_per_mol": {"ωB97M-V": 142.2, "PBE0-D3(BJ)": 132.8, "r²SCAN-D4": 126.4, "LC-ωPBE-D3(BJ)": 148.8, "ωB97M-V in C-PCM": 163.5}, "energy_without_thermal_terms_by_ωB97M-V_kJ_per_mol": 86.5, "note": "By ωB97M-V, with the thermal terms, it lies under a neighbouring minimum, and so is no barrier from that side.", "centre": "Ge2", "centre's_charge": 1.03, "centre's_neighbours": [{"atoms": "Ge2–Ge4", "group": "GeH₃, which leaves", "length_ang": 7.956, "bond_order": 0, "charge": -0.23}, {"atoms": "Ge2–O1", "group": "OH", "length_ang": 1.833, "bond_order": 0.72, "charge": -0.81, "hydrogen_bonds_accepted": 1, "angle_from_the_leaving_atom": 72}, {"atoms": "Ge2–Ge3", "group": "GeH₃", "length_ang": 2.431, "bond_order": 0.96, "charge": 0.3, "angle_from_the_leaving_atom": 83}, {"atoms": "Ge2–O11", "group": "OH", "length_ang": 1.851, "bond_order": 0.68, "charge": -0.8, "hydrogen_bonds_accepted": 2, "angle_from_the_leaving_atom": 48}, {"atoms": "Ge2–H15", "group": "H", "length_ang": 1.536, "bond_order": 0.93, "charge": -0.08, "angle_from_the_leaving_atom": 150}], "other_changing_bonds": [{"atoms": "Ge4–H26", "length_ang": 1.971, "bond_order": 0.4}, {"atoms": "O10–H26", "length_ang": 1.136, "bond_order": 0.5}]}, {"point": "the products' complex", "molecules": "H₃PO₄ + Ge₂H₆O₂ + GeH₄ + 3 H₂O", "free_energy_at_25_C_kJ_per_mol": {"ωB97M-V": 14.2, "PBE0-D3(BJ)": 23.1, "r²SCAN-D4": 15.8, "LC-ωPBE-D3(BJ)": 13.3, "ωB97M-V in C-PCM": 26.9}, "energy_without_thermal_terms_by_ωB97M-V_kJ_per_mol": -33.2, "centre": "Ge2", "centre's_charge": 1.04, "centre's_neighbours": [{"atoms": "Ge2–Ge4", "group": "GeH₄, which leaves", "length_ang": 5.89, "bond_order": 0, "charge": 0.38}, {"atoms": "Ge2–O1", "group": "OH", "length_ang": 1.839, "bond_order": 0.68, "charge": -0.81, "hydrogen_bonds_accepted": 2}, {"atoms": "Ge2–Ge3", "group": "GeH₃", "length_ang": 2.432, "bond_order": 0.95, "charge": 0.29}, {"atoms": "Ge2–O13", "group": "OH", "length_ang": 1.819, "bond_order": 0.75, "charge": -0.82, "hydrogen_bonds_accepted": 1}, {"atoms": "Ge2–H15", "group": "H", "length_ang": 1.539, "bond_order": 0.92, "charge": -0.09}]}], "barrier": {"at_25_C_kJ_per_mol": {"ωB97M-V": 149.3, "PBE0-D3(BJ)": 145.8, "r²SCAN-D4": 142.5, "LC-ωPBE-D3(BJ)": 160.7, "ωB97M-V in C-PCM": 165.6}, "range_over_the_methods_kJ_per_mol": 23.1, "that_range_as_percent_of_ωB97M-V's_barrier": 15, "by_ωB97M-V_it_runs": "from the separate reactants to saddle 1", "its_parts_by_ωB97M-V_kJ_per_mol": {"energy_in_a_vacuum": 128.7, "the_continuum": -33.6, "zero_point_energy": 0.1, "thermal_enthalpy": -0.8, "minus_T_times_entropy": 55.0}, "the_same_rise_by_the_structures'_B3LYP-D4_kJ_per_mol": 147.5}, "rates": [{"celsius": 25, "barrier_by_ωB97M-V_kJ_per_mol": 149.3, "log10_of_the_rate_per_second_with_1_mol_per_L_of_etchant": {"ωB97M-V": -13.4, "PBE0-D3(BJ)": -12.8, "r²SCAN-D4": -12.2, "LC-ωPBE-D3(BJ)": -15.4, "ωB97M-V in C-PCM": -16.2}, "log10_of_the_dilute_rate_constant_from_the_separate_reactants_by_ωB97M-V_L_per_mol_s": -13.4}, {"celsius": 80, "barrier_by_ωB97M-V_kJ_per_mol": 160.4, "log10_of_the_rate_per_second_with_1_mol_per_L_of_etchant": {"ωB97M-V": -10.9, "PBE0-D3(BJ)": -10.3, "r²SCAN-D4": -9.8, "LC-ωPBE-D3(BJ)": -12.5, "ωB97M-V in C-PCM": -13.4}}, {"celsius": 160, "barrier_by_ωB97M-V_kJ_per_mol": 176.7, "log10_of_the_rate_per_second_with_1_mol_per_L_of_etchant": {"ωB97M-V": -8.4, "PBE0-D3(BJ)": -7.9, "r²SCAN-D4": -7.5, "LC-ωPBE-D3(BJ)": -9.7, "ωB97M-V in C-PCM": -10.5}}], "another_path": {"mechanism": "direct: no adduct of the new group was found to lie on the path", "points": ["the reactants' complex", {"point": "saddle 3", "what": "Between the two ends of its descents, Ge2–O11 forms and Ge2–Ge4 breaks.", "unstable_mode_per_cm": "20i", "that_mode_mostly_changes": ["Ge2–Ge4"], "free_energy_at_25_C_kJ_per_mol": {"ωB97M-V": 153.2, "PBE0-D3(BJ)": 147.9, "r²SCAN-D4": 144.1, "LC-ωPBE-D3(BJ)": 164.6, "ωB97M-V in C-PCM": 160.3}, "energy_without_thermal_terms_by_ωB97M-V_kJ_per_mol": 100.4, "centre": "Ge2", "centre's_charge": 1.01, "centre's_neighbours": [{"atoms": "Ge2–Ge4", "group": "GeH₃, which leaves", "length_ang": 3.862, "bond_order": 0.04, "charge": -0.39}, {"atoms": "Ge2–O1", "group": "OH", "length_ang": 1.835, "bond_order": 0.69, "charge": -0.79, "hydrogen_bonds_accepted": 2, "angle_from_the_leaving_atom": 59}, {"atoms": "Ge2–Ge3", "group": "GeH₃", "length_ang": 2.437, "bond_order": 0.95, "charge": 0.32, "angle_from_the_leaving_atom": 80}, {"atoms": "Ge2–O11", "group": "OH₂", "length_ang": 1.894, "bond_order": 0.61, "charge": -0.68, "hydrogen_bonds_accepted": 0, "angle_from_the_leaving_atom": 155}, {"atoms": "Ge2–H15", "group": "H", "length_ang": 1.532, "bond_order": 0.93, "charge": -0.06, "angle_from_the_leaving_atom": 93}]}, {"point": "intermediate 2", "what": "an intermediate with the bond broken and a new group on the centre", "molecules": "H₃PO₄ + Ge₂H₇O₂⁺ + GeH₃⁻ + 3 H₂O", "free_energy_at_25_C_kJ_per_mol": {"ωB97M-V": 138.6, "PBE0-D3(BJ)": 133.1, "r²SCAN-D4": 128.0, "LC-ωPBE-D3(BJ)": 148.5, "ωB97M-V in C-PCM": 149.6}, "energy_without_thermal_terms_by_ωB97M-V_kJ_per_mol": 84.7, "centre": "Ge2", "centre's_charge": 1.03, "centre's_neighbours": [{"atoms": "Ge2–Ge4", "group": "GeH₃, which leaves", "length_ang": 4.31, "bond_order": 0, "charge": -0.33}, {"atoms": "Ge2–O1", "group": "OH₂", "length_ang": 1.91, "bond_order": 0.56, "charge": -0.69, "hydrogen_bonds_accepted": 0, "angle_from_the_leaving_atom": 43}, {"atoms": "Ge2–Ge3", "group": "GeH₃", "length_ang": 2.435, "bond_order": 0.95, "charge": 0.31, "angle_from_the_leaving_atom": 69}, {"atoms": "Ge2–O11", "group": "OH", "length_ang": 1.813, "bond_order": 0.77, "charge": -0.81, "hydrogen_bonds_accepted": 1, "angle_from_the_leaving_atom": 131}, {"atoms": "Ge2–H15", "group": "H", "length_ang": 1.534, "bond_order": 0.92, "charge": -0.07, "angle_from_the_leaving_atom": 110}]}, {"point": "saddle 4", "what": "Between the two ends of its descents, H14 moves from O1 to Ge4 and H24 moves from O5 to O6.", "unstable_mode_per_cm": "537i", "that_mode_mostly_changes": ["O5–H24", "O6–H24"], "free_energy_at_25_C_kJ_per_mol": {"ωB97M-V": 140.2, "PBE0-D3(BJ)": 131.1, "r²SCAN-D4": 124.9, "LC-ωPBE-D3(BJ)": 148.2, "ωB97M-V in C-PCM": 151.2}, "energy_without_thermal_terms_by_ωB97M-V_kJ_per_mol": 92.9, "centre": "Ge2", "centre's_charge": 1.01, "centre's_neighbours": [{"atoms": "Ge2–Ge4", "group": "GeH₃, which leaves", "length_ang": 4.183, "bond_order": 0, "charge": -0.27}, {"atoms": "Ge2–O1", "group": "OH₂", "length_ang": 1.899, "bond_order": 0.59, "charge": -0.69, "hydrogen_bonds_accepted": 0, "angle_from_the_leaving_atom": 45}, {"atoms": "Ge2–Ge3", "group": "GeH₃", "length_ang": 2.437, "bond_order": 0.95, "charge": 0.31, "angle_from_the_leaving_atom": 72}, {"atoms": "Ge2–O11", "group": "OH", "length_ang": 1.814, "bond_order": 0.76, "charge": -0.82, "hydrogen_bonds_accepted": 1, "angle_from_the_leaving_atom": 90}, {"atoms": "Ge2–H15", "group": "H", "length_ang": 1.53, "bond_order": 0.94, "charge": -0.06, "angle_from_the_leaving_atom": 147}], "other_changing_bonds": [{"atoms": "O1–H14", "length_ang": 1.079, "bond_order": 0.57}, {"atoms": "Ge4–H14", "length_ang": 2.073, "bond_order": 0.3}, {"atoms": "O5–H24", "length_ang": 1.243, "bond_order": 0.38}, {"atoms": "O6–H24", "length_ang": 1.171, "bond_order": 0.45}]}, "the products' complex"], "barrier_at_25_C_kJ_per_mol": {"ωB97M-V": 153.2, "PBE0-D3(BJ)": 147.9, "r²SCAN-D4": 144.1, "LC-ωPBE-D3(BJ)": 164.6, "ωB97M-V in C-PCM": 160.3}}, "other_minima": [{"point": "intermediate 3", "what": "an adduct", "molecules": "Ge₃H₁₁PO₅ + 4 H₂O", "free_energy_at_25_C_kJ_per_mol": {"ωB97M-V": 11.7, "PBE0-D3(BJ)": 18.0, "r²SCAN-D4": 19.8, "LC-ωPBE-D3(BJ)": 11.8, "ωB97M-V in C-PCM": 18.0}, "energy_without_thermal_terms_by_ωB97M-V_kJ_per_mol": -46.9, "centre": "Ge2", "centre's_charge": 0.51, "centre's_neighbours": [{"atoms": "Ge2–Ge4", "group": "GeH₃, which leaves", "length_ang": 2.432, "bond_order": 0.97, "charge": 0.3}, {"atoms": "Ge2–O1", "group": "OH₂", "length_ang": 2.463, "bond_order": 0.18, "charge": -0.75, "hydrogen_bonds_accepted": 0, "angle_from_the_leaving_atom": 86}, {"atoms": "Ge2–Ge3", "group": "GeH₃", "length_ang": 2.44, "bond_order": 0.97, "charge": 0.28, "angle_from_the_leaving_atom": 119}, {"atoms": "Ge2–O10", "group": "O(P)", "length_ang": 1.998, "bond_order": 0.47, "charge": -0.95, "hydrogen_bonds_accepted": 1, "angle_from_the_leaving_atom": 97}, {"atoms": "Ge2–H15", "group": "H", "length_ang": 1.531, "bond_order": 0.94, "charge": -0.07, "angle_from_the_leaving_atom": 117}]}], "net_reaction": {"about": "That bond's reaction with the neutral reagent, between separate molecules in the continuum with no explicit water, each at 1 mol/L but for water, which is pure. Against eight measured equilibria, ωB97M-V's net reactions are 28 kJ/mol (109%) too favourable for the four in which HF replaces a borate's OH, and 6 (47%) off on average for the rest.", "smiles": "O + [OH][GeH]([GeH3])[GeH3] >> [GeH4] + [OH][GeH]([OH])[GeH3]", "free_energy_at_25_C_kJ_per_mol": {"ωB97M-V": -18.9, "PBE0-D3(BJ)": -6.4, "r²SCAN-D4": -17.4, "LC-ωPBE-D3(BJ)": -14.8, "CCSD(T)": -12.7, "ωB97M-V in C-PCM": -18.7}, "energy_without_thermal_terms_by_ωB97M-V_kJ_per_mol": -0.6}, "other_saddles_or_held_points": {"about": "These are the structures' own B3LYP-D4 energies, with no thermal terms, above the reactants' complex. None is on the paths above.", "list": [{"between": ["intermediate 3", "an adduct"], "is_a_saddle": true, "energy_kJ_per_mol": 34.6, "changing_bonds_ang": ["O–Ge 2.33", "Ge–O 2.09", "O–H 1.59", "O–H 1.20", "O–H 1.21"]}, {"between": ["an adduct", "a side reaction's product"], "is_a_saddle": true, "energy_kJ_per_mol": 35.6, "changing_bonds_ang": ["O–Ge 2.30", "Ge–O 2.10", "O–H 1.20", "O–H 1.22"]}, {"between": ["the reactants' complex", "an adduct"], "is_a_saddle": true, "energy_kJ_per_mol": 42.7, "changing_bonds_ang": ["O–H 1.56", "Ge–O 2.88", "O–H 1.56", "O–H 1.02", "O–H 1.19", "O–H 1.23", "O–H 1.02"]}, {"between": ["the reactants' complex", "a side reaction's product"], "is_a_saddle": false, "energy_kJ_per_mol": 49.1, "changing_bonds_ang": ["Ge–O 3.46"]}, {"between": ["the reactants' complex", "the products' complex"], "is_a_saddle": true, "energy_kJ_per_mol": 154.2, "changing_bonds_ang": ["O–H 1.05", "Ge–Ge 3.34", "Ge–H 2.47", "O–H 1.46", "O–H 1.03", "O–H 1.50"]}]}, "starts_in_the_search": 9118, "doubts": ["Some of these results are doubtful; see the notes after them."], "series": ["Ge(GeH₃)–GeH₃, with H or OH on the centre, in which what changes is the number of OH groups on the centre", "GeH(GeH₃)(OH)–GeH₃ with each etchant"], "structures_ang": {"the separate cluster": ["O 2.057 -0.289 0.924", "Ge 0.764 0.193 -0.300", "Ge -0.419 -1.825 -1.007", "Ge -0.672 1.883 0.724", "H 1.656 -0.690 1.712", "H 1.636 0.779 -1.431", "H -1.472 -1.474 -2.078", "H 0.562 -2.861 -1.594", "H -1.140 -2.458 0.201", "H -1.389 1.284 1.951", "H 0.155 3.101 1.184", "H -1.737 2.357 -0.285"], "the reactants' complex": ["O -0.344 -1.952 -0.616", "Ge 1.502 -2.436 -0.724", "Ge 2.115 -2.897 1.593", "Ge 2.661 -0.617 -1.868", "O -1.215 -0.085 -2.086", "O 0.622 0.822 1.175", "P -0.730 0.390 1.890", "O -1.021 -1.068 1.638", "O -0.343 0.464 3.445", "O -1.835 1.360 1.561", "O 0.288 2.027 -1.153", "O -1.496 3.614 0.080", "O -3.385 0.648 -0.585", "H -0.669 -1.210 -1.272", "H 1.394 -3.707 -1.591", "H 2.313 -1.580 2.359", "H 3.437 -3.686 1.575", "H 1.019 -3.741 2.266", "H 2.967 0.522 -0.884", "H 3.985 -1.190 -2.412", "H 1.812 -0.093 -3.038", "H -2.059 0.145 -1.618", "H -0.624 0.679 -1.888", "H 0.523 1.260 0.277", "H -0.626 -1.617 0.328", "H -0.183 1.365 3.773", "H 1.059 2.456 -1.554", "H -0.330 2.747 -0.858", "H -2.331 3.758 -0.391", "H -1.665 2.838 0.673", "H -2.884 0.877 0.237", "H -3.956 -0.093 -0.334"], "saddle 1": ["O -0.746 -0.639 -1.010", "Ge 1.069 -0.332 -1.324", "Ge 1.553 2.047 -1.438", "Ge -0.687 0.489 -4.207", "O -0.676 3.605 3.460", "O -1.448 -1.184 2.559", "P -0.961 0.216 2.353", "O -1.531 0.858 1.028", "O 0.600 0.335 2.308", "O -1.434 1.144 3.506", "O 1.675 -0.863 0.336", "O 1.164 -3.622 0.643", "O -1.263 -2.665 0.488", "H -1.177 -0.429 -1.873", "H 1.580 -1.396 -2.304", "H 2.030 2.398 -2.854", "H 0.258 2.800 -1.100", "H 2.648 2.378 -0.406", "H 0.535 0.290 -5.217", "H -1.786 -0.130 -5.190", "H -0.965 2.008 -4.617", "H -0.958 4.039 2.639", "H -0.368 -3.133 0.558", "H 0.293 3.674 3.458", "H -1.295 0.342 0.194", "H -1.123 2.117 3.473", "H 1.597 -1.835 0.462", "H 1.057 -0.161 1.522", "H 1.450 -4.217 -0.070", "H 1.409 -4.068 1.470", "H -1.123 -1.933 -0.215", "H -1.378 -2.135 1.366"], "intermediate 1": ["O 0.808 0.596 -3.462", "Ge 1.966 -0.602 -2.696", "Ge 0.787 -2.721 -2.522", "Ge -3.184 1.726 2.940", "O -0.229 -1.214 1.847", "O -1.522 -0.316 -0.161", "P -1.235 1.088 -0.594", "O -1.296 1.285 -2.146", "O 0.194 1.563 -0.098", "O -2.235 2.148 -0.058", "O 2.189 0.064 -0.982", "O 2.051 -1.895 0.931", "O 0.364 1.107 2.792", "H 1.255 1.399 -3.779", "H 3.322 -0.423 -3.393", "H 1.646 -3.664 -1.666", "H -0.576 -2.468 -1.869", "H 0.625 -3.277 -3.944", "H -2.003 1.886 4.011", "H -4.244 2.590 3.752", "H -3.669 0.303 3.456", "H 0.672 -1.562 1.481", "H -0.780 -0.915 1.032", "H -0.003 -0.335 2.324", "H -0.470 0.999 -2.674", "H -2.587 2.004 0.939", "H 2.994 0.604 -0.902", "H 0.962 0.984 -0.402", "H 2.064 -2.748 0.468", "H 2.183 -1.213 0.226", "H -0.428 1.473 3.235", "H 0.379 1.537 1.914"], "saddle 2": ["O 0.795 0.588 -3.462", "Ge 1.955 -0.610 -2.700", "Ge 0.773 -2.727 -2.517", "Ge -3.188 1.700 2.913", "O -0.221 -1.202 1.847", "O -1.494 -0.301 -0.157", "P -1.224 1.118 -0.567", "O -1.292 1.322 -2.122", "O 0.218 1.579 -0.084", "O -2.211 2.157 0.000", "O 2.197 0.058 -0.991", "O 2.056 -1.900 0.924", "O 0.385 1.119 2.796", "H 1.243 1.386 -3.789", "H 3.307 -0.440 -3.409", "H 1.628 -3.667 -1.654", "H -0.592 -2.470 -1.871", "H 0.616 -3.290 -3.937", "H -2.040 1.860 4.008", "H -4.282 2.573 3.653", "H -3.694 0.272 3.370", "H 0.676 -1.555 1.482", "H -0.769 -0.894 1.028", "H 0.011 -0.327 2.327", "H -0.479 1.014 -2.654", "H -2.595 1.983 1.055", "H 3.006 0.592 -0.919", "H 0.975 0.994 -0.399", "H 2.058 -2.751 0.457", "H 2.187 -1.217 0.220", "H -0.404 1.489 3.239", "H 0.399 1.545 1.915"], "the products' complex": ["O 0.609 0.663 0.342", "Ge -0.524 2.108 0.446", "Ge -1.626 2.105 2.614", "Ge 2.434 -2.982 0.639", "O 2.710 0.684 2.045", "O -0.833 -2.140 -1.689", "P -1.681 -1.969 -0.374", "O -2.399 -3.216 -0.036", "O -0.697 -1.537 0.779", "O -2.692 -0.781 -0.600", "O 0.794 -0.229 -2.243", "O -0.792 1.779 -3.370", "O -1.761 1.624 -0.797", "H 1.386 0.711 0.962", "H 0.246 3.324 -0.099", "H -0.539 2.089 3.701", "H -2.502 3.361 2.752", "H -2.486 0.835 2.698", "H 2.434 -1.852 -0.400", "H 3.813 -3.669 0.644", "H 1.353 -4.017 0.291", "H 2.819 -0.243 2.316", "H 2.502 1.156 2.867", "H -0.195 -1.375 -1.940", "H 2.162 -2.399 2.038", "H -0.158 -0.689 0.621", "H 0.298 0.461 -2.737", "H 0.880 0.142 -1.332", "H -1.422 1.539 -4.068", "H -0.387 2.610 -3.665", "H -1.440 1.748 -1.723", "H -2.306 0.159 -0.685"], "saddle 3": ["O -0.526 0.032 -1.173", "Ge 1.290 0.281 -1.245", "Ge 1.891 2.640 -1.134", "Ge -1.051 1.708 -3.965", "O 0.017 -2.530 3.303", "O -1.602 -0.643 2.835", "P -1.048 0.704 2.296", "O -1.709 1.004 0.910", "O 0.445 0.779 2.273", "O -1.719 1.751 3.274", "O 1.710 -0.450 0.451", "O 0.950 -2.868 0.761", "O -1.207 -2.600 -0.763", "H -0.896 0.492 -1.995", "H 1.895 -0.766 -2.186", "H 2.018 3.157 -2.572", "H 0.754 3.342 -0.381", "H 3.222 2.754 -0.378", "H 0.175 1.672 -4.989", "H -2.174 1.467 -5.076", "H -1.184 3.299 -3.960", "H 0.746 -2.249 3.878", "H 0.434 -2.737 2.430", "H -0.915 -1.395 3.045", "H -1.241 0.620 0.086", "H -1.576 2.686 3.042", "H 1.478 -1.448 0.556", "H 1.241 0.049 1.222", "H 0.132 -2.891 0.182", "H 1.528 -3.591 0.469", "H -1.055 -1.644 -0.963", "H -2.022 -2.623 -0.238"], "intermediate 2": ["O 0.001 -0.454 -1.495", "Ge 1.817 0.113 -1.329", "Ge 1.853 2.542 -1.499", "Ge -1.789 1.584 -3.176", "O 1.374 -2.969 0.825", "O -1.136 -1.411 3.235", "P -0.974 -0.566 1.933", "O -0.941 -1.407 0.686", "O 0.321 0.315 2.053", "O -2.186 0.409 2.026", "O 2.167 -0.384 0.379", "O 0.666 -3.229 3.472", "O -2.110 2.231 0.219", "H -0.649 0.253 -1.924", "H 2.535 -0.862 -2.269", "H 1.433 2.916 -2.925", "H 0.869 3.080 -0.455", "H 3.290 2.998 -1.204", "H -1.069 1.573 -4.590", "H -3.245 1.214 -3.691", "H -2.005 3.153 -3.086", "H 0.480 -2.610 0.623", "H 1.508 -3.718 0.225", "H -0.421 -2.138 3.368", "H -0.418 -0.816 -0.628", "H -2.197 1.135 1.303", "H 2.119 -1.366 0.491", "H 1.076 0.072 1.414", "H 1.052 -3.247 2.562", "H 1.390 -2.947 4.054", "H -1.849 1.862 -0.655", "H -2.960 2.673 0.058"], "saddle 4": ["O -0.021 1.940 -1.492", "Ge 1.758 1.317 -1.263", "Ge 2.288 0.066 -3.286", "Ge -1.795 -0.376 -2.680", "O -1.139 -1.815 1.905", "O -1.989 0.404 1.473", "P -1.155 1.652 1.787", "O -1.149 2.678 0.699", "O 0.304 1.203 2.206", "O -1.720 2.351 3.096", "O 1.647 0.272 0.217", "O 0.422 -2.110 -0.273", "O 0.417 -1.048 3.949", "H -0.666 1.187 -1.917", "H 2.475 2.580 -0.784", "H 3.817 -0.059 -3.361", "H 1.624 -1.311 -3.172", "H 1.739 0.861 -4.478", "H -1.939 -0.669 -4.233", "H -1.322 -1.853 -2.288", "H -3.321 -0.586 -2.296", "H -0.530 -1.693 2.686", "H -0.553 -2.027 1.130", "H -1.578 -0.672 1.688", "H -0.475 2.272 -0.633", "H -1.886 1.750 3.844", "H 1.269 -0.623 0.017", "H 0.863 0.832 1.431", "H -0.160 -2.013 -1.057", "H 0.941 -2.914 -0.429", "H 1.311 -1.417 4.007", "H 0.525 -0.180 3.507"], "intermediate 3": ["O 2.136 2.720 -0.584", "Ge 0.279 1.185 -0.076", "Ge 1.978 -0.379 0.714", "Ge -0.510 2.910 1.446", "O 1.267 -0.887 -3.165", "O -0.744 -2.464 -0.361", "P -1.630 -1.223 -0.850", "O -1.362 -1.018 -2.296", "O -3.135 -1.599 -0.608", "O -1.295 -0.036 0.084", "O 2.798 1.404 -2.863", "O -3.706 -2.199 1.841", "O -1.602 -0.750 2.786", "H 2.855 2.673 0.065", "H 0.095 1.436 -1.574", "H 2.497 -1.287 -0.415", "H 1.356 -1.257 1.818", "H 3.158 0.414 1.308", "H -1.820 2.466 2.123", "H -0.755 4.218 0.669", "H 0.562 3.163 2.523", "H 1.711 -1.545 -2.609", "H -3.387 -1.852 0.350", "H -0.708 -2.585 0.605", "H 0.332 -0.894 -2.849", "H 2.486 2.277 -1.402", "H 3.706 1.077 -2.944", "H 2.227 0.599 -2.944", "H -3.606 -3.150 2.003", "H -2.948 -1.768 2.315", "H -0.796 -1.241 3.009", "H -1.438 -0.409 1.881"]}, "notes_on_the_results": {"doubts": ["For saddle 3: the surface is so flat that the vibrations don't confirm it as a saddle."]}, "run_times": ["search by a learned potential (OrbMol-v2) plus a model of solvation (32 atoms): 846 s on 32 vCPUs (Intel Xeon).", "convergence of saddles, with the descents to their ends, by B3LYP-D4 in C-PCM water, in PySCF, 14 runs (32 atoms): 206 to 2,661 s each on 16 vCPUs (AMD EPYC, Intel Xeon).", "relaxation of the lowest candidates by B3LYP-D4 in C-PCM water, in PySCF, 6 runs (32 atoms): 745 to 1,056 s each on 16 vCPUs (AMD EPYC, Intel Xeon).", "vibrations by B3LYP-D4 in C-PCM water, in PySCF, 10 runs (32 atoms): 1,265 to 3,158 s each on 32 vCPUs (AMD EPYC, Intel Xeon).", "def2-TZVPD single points in PySCF, in four functionals in SMD water, and in ωB97M-V also in C-PCM and a vacuum, 11 runs (32 atoms): 1,038 to 1,827 s each on 8 vCPUs (AMD EPYC, Intel Xeon).", "search by a learned potential (OrbMol-v2) plus a model of solvation, 2 runs (12 to 20 atoms): 18 to 636 s each on 16 vCPUs (AMD EPYC, Intel Xeon).", "relaxation of the lowest candidates by B3LYP-D4 in C-PCM water, in PySCF, 4 runs (3 to 12 atoms): 17 to 159 s each on 4 vCPUs (AMD EPYC).", "vibrations by B3LYP-D4 in C-PCM water, in PySCF, 2 runs (12 to 20 atoms): 214 to 343 s each on 16 vCPUs (AMD EPYC).", "relaxation of the lowest candidates by B3LYP-D4 in C-PCM water, in PySCF (20 atoms): 182 s on 8 vCPUs (AMD EPYC).", "search by a learned potential (OrbMol-v2) plus a model of solvation, 3 runs (3 to 10 atoms): 10 to 240 s each on 4 vCPUs (AMD EPYC).", "vibrations by B3LYP-D4 in C-PCM water, in PySCF, 3 runs (3 to 10 atoms): 7 to 172 s each on 4 vCPUs (AMD EPYC).", "def2-TZVPD single points in PySCF, in four functionals in SMD water, and in ωB97M-V also in C-PCM and a vacuum, 5 runs (3 to 20 atoms): 18 to 464 s each on 4 vCPUs (AMD EPYC, Intel Xeon)."]}